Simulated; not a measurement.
{"formula": "Au3(AsF6)2F6", "space_group": "P2_1/c", "property": "relaxed structure and formation energy", "method": {"name": "r²SCAN+rVV10", "program": "dft", "known_error": "On layered crystals in our tests, it missed measured formation enthalpies by 0.08 eV per atom and volumes by 1.9% on average; but in 131 F-rich crystals, r²SCAN+rVV10, mostly without a U, made every volume smaller than the measured one, by 6% on average. Its competing phases and elements may have used any of our builds. Put on one zero, their energies agreed within 0.13 meV per atom in nine of ten, but about one magnetic run in fifty ended in another state."}, "notes": ["DFT took every step of the relaxation. No distortion of lower symmetry was looked for, except any that an order of spins or orbitals brings, so the crystal may be unstable against one.", "The values with spin–orbit coupling rest on a further run, with no atom moved and the spins started along c. All the others leave it out.", "The hull is built from a list of measured and predicted phases of these elements, in the same method. Most of those were relaxed by a learned potential and then loosely by DFT, which in a few left the potential's cell as it was.", "In our tests the cohesive energies of 22 transition metals missed by 0.4 eV per atom on average, and a compound carries its elements' errors in proportion.", "A label such as Au1 counts that element's sites, in the structure's order.", "The formation energy is relative to fcc Au, grey As and F₂ molecules.", "Our list of phases has no other structure of this formula, so none was compared.", "Without a U, the gap in r²SCAN+rVV10 of a compound with moments on an open d shell can be several times too narrow.", "With spin–orbit coupling a gap in r²SCAN+rVV10 is usually too narrow, so it needn't be nearer the real one than the gap without.", "r²SCAN+rVV10 can choose the wrong magnetic order, or give one to a crystal that really has none."], "caution": "Some of these results are doubtful; see the notes after them.", "structure": {"cell": {"a": 8.798, "b": 8.215, "c": 9.839, "beta": 119.98}, "sites": [["Au", "2a", 0, 0, 0], ["Au", "4e", 0.1706, 0.1617, 0.3755], ["As", "4e", 0.3619, 0.6253, 0.2245], ["F", "4e", 0.0996, 0.2184, 0.6901], ["F", "4e", 0.1421, 0.5316, 0.7505], ["F", "4e", 0.1989, 0.1371, 0.9928], ["F", "4e", 0.1863, 0.6263, 0.2576], ["F", "4e", 0.2146, 0.0267, 0.5592], ["F", "4e", 0.2546, 0.7293, 0.5808], ["F", "4e", 0.4439, 0.0419, 0.8415], ["F", "4e", 0.4774, 0.7363, 0.8686], ["F", "4e", 0.486, 0.105, 0.3349]], "relaxed_in": "r²SCAN+rVV10", "before_relaxation": {"source": "a guess, made by putting other elements into another crystal's structure, and relaxing or resizing it with learned potentials", "space_group": "P2_1/c", "cell": {"a": 9.089, "b": 8.416, "c": 10.113, "beta": 120.33}, "sites": [["Au", "2a", 0, 0, 0], ["Au", "4e", 0.1649, 0.16, 0.3732], ["As", "4e", 0.358, 0.6264, 0.2159], ["F", "4e", 0.0954, 0.213, 0.6968], ["F", "4e", 0.1411, 0.5213, 0.7409], ["F", "4e", 0.1817, 0.1501, 0.9932], ["F", "4e", 0.1822, 0.6337, 0.2397], ["F", "4e", 0.2117, 0.0232, 0.5508], ["F", "4e", 0.2613, 0.7296, 0.5758], ["F", "4e", 0.4292, 0.0376, 0.8302], ["F", "4e", 0.4738, 0.7417, 0.8592], ["F", "4e", 0.493, 0.0989, 0.3383]]}}, "values": {"formation_energy_eV_per_atom": -1.727, "energy_above_hull_meV_per_atom": 0, "cohesive_energy_eV_per_atom": 3.18, "band_gap_eV": 1.21, "gap_is_direct": true, "least_direct_gap_eV": 1.21, "density_g_per_cm3": 5.84, "volume_Å3_per_atom": 13.39, "magnetic_order": "antiferromagnetic", "kind_of_order_is_decided_in_this_method": true, "net_moment_μB_per_formula_unit": 0.0, "formation_energy_with_spin_orbit_eV_per_atom": -1.737, "band_gap_with_spin_orbit_eV": 1.04, "dimensions_of_bonding": 2, "is_polar": false, "nearest_neighbours_Å": {"As–F": 1.7, "Au–F": 1.88}, "neighbours": {"Au1": "8 F (4 at 2.11 to 2.15 and 4 at 2.72 to 2.82 Å) [AuF₄ square, angles 85 to 95°]", "Au2": "4 F at 1.88 to 1.99 Å [AuF₄ square]", "As": "6 F (5 at 1.70 to 1.73 and 1 at 1.94 Å)", "F1": "2 Au at 1.88 and 2.82 Å (93° apart)", "F2 and F3": "2 Au at 1.95 to 2.15 Å (116 to 127° apart)", "F4, F7, F8 and F9": "1 As at 1.70 to 1.73 Å", "F5": "1 As at 1.94 Å and 1 Au at 1.99 Å (As–F–Au 150°)", "F6": "1 As at 1.73 Å and 1 Au at 2.72 Å (As–F–Au 139°)"}, "shortest_distances_of_other_pairs_Å": {"Au–Au": 3.48}, "lowest_mixture_of_other_formulas": [{"formula": "Au(AsF6)2", "space_group": "P-1", "share_of_atoms": 0.652, "formation_energy_eV_per_atom": -2.026, "structure_is_by_analogy": true}, {"formula": "AuF3", "space_group": "P6_122", "share_of_atoms": 0.348, "formation_energy_eV_per_atom": -1.153, "structure_is_from": "the Materials Project"}], "energy_above_that_mixture_meV_per_atom": -5}, "notes_on_the_results": {"notes": ["Through its 8 F, Au1 shares edges with 2 Au, and corners with 2 Au and 2 As. Through its 4 F, Au2 shares an edge with 1 Au, and corners with 1 Au (Au–F–Au 127°) and 1 As. Through its 6 F, As shares corners with 2 Au.", "The strongest bonds, judged by their lengths, form layers, and the shortest contact between those is F–F at 2.68 Å.", "Started from a learned potential's guess instead, DFT ends with 44 of the 46 atoms over 0.15 Å from the places that are given, by up to 1.44 Å for F, in a cell that is strained by up to 14%. That is 122 meV higher for all 46 atoms together, though on another k-mesh.", "The relaxed crystal is itself among the listed phases, one built by analogy with a form of Au₃Sb₂F₁₈.", "The band gap is direct, at the zone-boundary point k = (0.5, 0.5, −0.5). The valence bands are as high at the zone-boundary point k = (0, 0.5, 0.5), to within 0.01 eV. Here k is in the reciprocal axes of the conventional cell.", "Its band edges weren't searched for again with spin–orbit coupling, so its gap with that may be too wide."]}, "run_times": {"relaxation_and_ground_state": ["The learned potential PET-MAD, first guess at the structure, which DFT may not use (46 atoms): 20 s on 4 vCPUs (Intel Xeon).", "r²SCAN+rVV10 single point, 23 runs: from 9 s (46 atoms, 3×3×3 k-mesh, light settings) to 56 s (46 atoms, 96 k-points, spin-polarised) on 16 vCPUs (AMD EPYC), summing to 11 min.", "r²SCAN+rVV10 relaxation, 8 runs (46 atoms, spin-polarised): from 40 s (36 k-points, 2 steps) to 2.3 min (72 k-points, 7 steps) on 16 vCPUs (AMD EPYC), summing to 11 min.", "r²SCAN+rVV10 single point with band energies, 3 runs (46 atoms, spin-polarised): from 26 s (12 k-points, bands at 17 k-points) to 2.1 min (72 k-points, bands at 96 k-points) on 16 vCPUs (AMD EPYC), summing to 4.4 min.", "r²SCAN+rVV10+SOC single point with band energies (46 atoms, 12 k-points, bands at 17 k-points): 75 s on 16 vCPUs (AMD EPYC).", "Together these used 7.2 vCPU-hours."]}}